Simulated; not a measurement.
{"formula": "Cu2HgO4", "space_group": "I4_1/amd", "property": "Bader charges", "method": {"name": "r²SCAN, with Bader's analysis of the density", "program": "our DFT code", "known_error": "In our tests on over 100 crystals, our DFT code's and VASP's mean charges of an element differed by 0.01 e in the median, and by about 0.3 e at most, in perchlorates, where our DFT code's match a calculation with all the electrons."}, "notes": ["A Bader charge is not an oxidation state: in a salt it's usually smaller, and in an alloy it also counts how the atoms share the space.", "Our own script averages the atoms' charges, and gives any maximum of the density on a bond between two like atoms of a non-metal or metalloid to those atoms.", "The values leave out spin–orbit coupling.", "The remaining notes are on the crystal's structure and ground state.", "r²SCAN binds monovalent Cu in oxides too weakly against divalent Cu and the metal, by about 0.1 eV for each Cu atom in our test against measurement. So it makes Cu₂O unstable against CuO and Cu, though the real one is stable.", "In our tests on oxides and fluorides of Cu or Ag that is beyond divalent, the gap in r²SCAN was typically 45 to 65% narrower than HSE06's, which may itself be too wide."], "values": {"mean_charges_e": {"Cu": 1.31, "Hg": 1.1, "O": -0.93}, "mean_basin_volumes_Å3": {"Cu": 9.3, "Hg": 19.9, "O": 12.2}}, "structure": {"origin_choice": 2, "cell": {"a": 5.452, "c": 11.724}, "sites": [["Cu", "8c", 0, 0, 0], ["Hg", "4b", 0, 0.25, 0.375], ["O", "16h", 0, 0.0283, 0.7651]], "relaxed_in": "r²SCAN", "starting_structure": "a guess, made by putting other elements into another crystal's structure, and relaxing or resizing it with learned potentials"}, "ground_state": {"method": "r²SCAN", "program": "our DFT code", "energy_above_hull_meV_per_atom": 40, "magnetic_order": "none"}, "notes_on_the_results": {"notes": ["The remaining notes are on the crystal's structure and ground state.", "Another structure of this formula, one built by analogy with a form of Cu₂CdO₄, in space group I4_1/a, lies 40 meV per atom below the crystal."]}, "run_times": {"this_property": ["Our DFT code, r²SCAN single point with Bader charges (14 atoms, 245 k-points): 18 s on 4 vCPUs (AMD EPYC)."]}}